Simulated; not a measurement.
{"title": "First ligand exchange, on α-cristobalite SiO₂(101) with 4.9 single silanols per nm²: Si(OMe)₄ binds at O–H and loses OMe as MeOH, helped by one H₂O from the gas, which passes the proton on", "sort": "first ligand exchange", "process": "Steps of this sort occur in a precursor's half-cycle of atomic layer deposition. These molecules and this surface are one of many combinations that were calculated for comparison, and need not be a working process.", "equation": "O–H* + Si(OMe)₄ + H₂O → O–Si(OMe)₃* + MeOH + H₂O", "notation": "A star marks what is bound to the surface. OMe is methoxo. Energies from the gas include the helping molecule's own adsorption.", "surface": "α-cristobalite SiO₂(101) with 4.9 single silanols per nm²", "molecules": ["Si(OMe)₄, tetramethoxysilane", "H₂O, water", "MeOH, methanol"], "series": [{"series": "on α-cristobalite SiO₂(101) with 4.9 single silanols per nm²: SiL₄ binds at O–H and loses L as HL, helped by one H₂O from the gas, which passes the proton on", "what_changes": "the ligand L", "here": "OMe"}, {"series": "on α-cristobalite SiO₂(101) with 4.9 single silanols per nm²: a precursor of Si binds at O–H and loses OMe as MeOH, helped by one H₂O from the gas, which passes the proton on", "what_changes": "the rest of the precursor", "here": "Si(OMe)₄"}, {"series": "on α-cristobalite SiO₂(101) with 4.9 single silanols per nm²: Si(OMe)₄ binds at O–H and loses OMe as MeOH, with or without a helper, whose own adsorption counts in energies from the gas", "what_changes": "the helping molecule", "here": "one H₂O from the gas, which passes the proton on"}], "method": {"slab": "The slab was cut from the bulk crystal, with two sheets of tetrahedra. Its lowest layers are held at the bulk's places, and their cut bonds are capped with H. Its top was annealed with the learned potential PET-MAD-S 1.6, and r²SCAN+rVV10 then chose among several forms. The cell has r²SCAN+rVV10's own lattice constants. For this record DFT relaxed all but the 40 held atoms of the slab's 112 (Si₃₂H₁₆O₆₄), in a periodic cell of 12.86 by 12.86 Å at 99° (1.63 nm²) that is 27.5 Å high. Any DFT that went into making the slab beforehand, as for its lattice constants, was done in our DFT code, another plane-wave PAW code.", "dft": "Plane-wave PAW DFT in VASP 6.6.1, with a cutoff of 500 eV, the Γ point alone, Gaussian smearing of 0.01 eV and a dipole correction. Each gas is one molecule in a box, at the same cutoff. The PAW datasets are VASP's C_GW_new, H_GW, O_GW_new and Si, whose projectors are applied in real space on slabs. Structures were converged on r²SCAN+rVV10's own forces, to 0.03 eV/Å unless a doubt says otherwise, by our optimiser, in which a learned potential only chooses the next point. Each energy is then a single point from a fresh start, with its total moment held at a whole number. Where a closed shell on a slab had orbitals that polarise easily, or a narrow gap, a start with opposed moments was tried too, and a triplet if that won, if the gap was narrow or, in r²SCAN+rVV10, if one atom had filled and empty levels close together. A molecule with a small gap was tried at other total moments. Other methods began from r²SCAN+rVV10's moments, and on a slab kept an open shell's total. The lowest state is given, and that search can miss a lower one. The values in HSE06-D3(BJ), rev-vdW-DF2 and RPBE are such single points on r²SCAN+rVV10's structures, and not those methods' own minima or saddles. RPBE has no dispersion term, so can put a state that dispersion binds, as it does a large adsorbed molecule, far too high. Short launches in RPBE start each run, seed its spins, and print the charges of r²SCAN+rVV10's orbitals, which they then hold still. Their energies and forces, of which VASP can warn, aren't used.", "search": "Paths were searched with the potential PET-MAD (PET-MAD-S 1.6, learned from r²SCAN without spin), with D3(BJ) added. From 4 choices of reacting atoms it relaxed 224 poses with the bonds half made, tried to climb from 32 of them to saddles, and drove the bonds from 20 other starts, and found 48 paths, repeats included. A second learned potential made 191 further searches for saddles and relaxed 200 poses of the adsorbed gas. 10 of the lowest paths were then tried in DFT. The record gives one that runs downhill from the gas if there is one, and otherwise the lowest, preferring those without side reactions. Each saddle has a negative curvature in DFT, and was followed down on both sides. A lower path, or another reaction altogether, may exist. Any barrier between the gas and the path's start wasn't searched for in DFT.", "clusters": "A value “on a cluster” is the slab's in HSE06-D3(BJ), plus the named method's less HSE06-D3(BJ)'s on C4H18O6Si2, which is cut from each structure around the reacting atoms, with H on its 3 cut bonds. A gas is its own cluster. Those runs are PySCF's, all-electron and scalar-relativistic (X2C), with density fitting and no counterpoise correction. The functionals are in x2c-TZVPPall with added diffuse functions, and the VV10 and rVV10 terms are evaluated on densities that were converged without them. Whatever the cluster leaves out, such as most of a molecule's binding by dispersion, stays the hybrid's. As a test of the cut, the change from r²SCAN+rVV10 to HSE06-D3(BJ) in the reaction energy differs by 0.07 eV between cluster and slab, or 10% of that value. In six other cases, ωB97M-V's values on a cluster lay a mean 0.07 eV (6%) from its values on the whole slab in our DFT code, mostly binding more, and 0.19 eV (25%) for one adsorption.", "zero_point_terms": "They are harmonic, from the vibrations of 15 atoms at and around the reacting bonds, with all the others held. Each is for r²SCAN+rVV10's own states, and needn't suit a method whose value is between others. None is given for a value whose free molecule isn't wholly among those atoms. DFT's are from central differences of 0.03 Å, which soften the turning of an X–H, so that a free H₂'s or HF's reads up to about 200i cm⁻¹. "}, "known_errors": ["This sort of step missed our check against measurements. Against 4 measured apparent activation energies, of silanes with silica's OH and of water with Al–CH₃, with zero-point terms added, r²SCAN+rVV10 was off by 0.27 eV on average (31% of their mean size), and too low in 2. On the same structures the error was 0.26 eV (30%) in HSE06-D3(BJ), 0.28 eV (33%) in rev-vdW-DF2, 0.48 eV (56%) in RPBE. Of 5 differences over 0.3 eV between those cases, r²SCAN+rVV10 had the right sign in 3, and was off by 0.45 eV (55%) on average. One reference was measured in supercritical CO₂, and one is our slope through two measured rates. No barrier of a metal precursor, or on a nitride, was checked. As a rough test of energies, one molecule's ligand exchanges in r²SCAN+rVV10 released this share of a whole cycle's measured heat, which includes the film's condensation: 72% for Al₂O₃. These checks, and any counts of repeated searches, are from calculations in our DFT code, another code. On our DFT code's structures for 81 cases, VASP's barriers and energies differed from that code's by a mean 0.016 eV in r²SCAN+rVV10 (1.4% of their mean size), by 0.009 eV or less in HSE06-D3(BJ) and RPBE (under 1%), and by 0.031 eV in rev-vdW-DF2 (3%). In the 38 quickest of 64 cases that were repeated whole, r²SCAN+rVV10's values differed by a median 0.013 eV (1%). But three of those searches ended with another path or site, and had values up to fourfold, or 1.5 eV, apart.", "In 97 random steps of this kind, searched with one potential, a second search with twice the tries found a path more than 0.1 eV lower, or one with no barrier, in 16, where barriers averaged 0.9 eV. Three slower ones hadn't ended, and neither search can find a mechanism that wasn't among its routes.", "In our DFT code, a finer k-mesh moved barriers and reaction energies by under 0.01 eV on average (under 1%), and by 0.17 eV at most.", "Energies are electronic ones, extrapolated to no smearing, with no zero-point, thermal or entropy terms and no spin–orbit coupling. They hold for this slab and coverage, and the slab's size wasn't varied for this case."], "doubts": ["Some of these results are doubtful; see the notes after them."], "reacting_bonds": {"site_and_mechanism": "at an OH bonded to one Si, with that group's own hydrogen, with H₂O passing the proton on", "bonds_to_form": ["H109–O134", "H135–O120", "Si113–O105"], "bonds_to_break": ["O134–H135", "O105–H109", "Si113–O120"]}, "outcome": "One saddle was found on the path.", "values": [{"quantity": "barrier, for a part of the step", "definition": "The energy of the saddle less that of the adsorbed complex. The path itself starts 0.37 eV above the latter, and no barrier between those two was calculated.", "eV": {"r²SCAN+rVV10": 1.16, "HSE06-D3(BJ)": 1.29, "rev-vdW-DF2": 1.13, "RPBE": 1.47, "ωB97M-V on a cluster": 1.32}, "agreement": "The slab's 3 methods with dispersion span 0.16 eV, or 14% of r²SCAN+rVV10's value.", "zero_point_term_to_add_eV": {"r²SCAN+rVV10": -0.11}}, {"quantity": "saddle's energy from the gas, for a part of the step", "definition": "The energy of the saddle less that of the reactants apart. It's negative where the saddle lies below the gas's level.", "eV": {"r²SCAN+rVV10": -0.76, "HSE06-D3(BJ)": -0.6, "rev-vdW-DF2": -0.62, "RPBE": 1.14, "ωB97M-V on a cluster": -0.55}, "agreement": "The slab's 3 methods with dispersion agree on the sign, and span 0.16 eV, or 21% of r²SCAN+rVV10's value. RPBE, without dispersion, has the opposite sign to r²SCAN+rVV10."}, {"quantity": "reverse barrier, for a part of the step", "definition": "The energy of the saddle less that of the path's end.", "eV": {"r²SCAN+rVV10": 1.09, "HSE06-D3(BJ)": 1.25, "rev-vdW-DF2": 1.05, "RPBE": 1.59, "ωB97M-V on a cluster": 1.3}, "agreement": "The slab's 3 methods with dispersion span 0.20 eV, or 18% of r²SCAN+rVV10's value.", "zero_point_term_to_add_eV": {"r²SCAN+rVV10": -0.12}}, {"quantity": "adsorption energy", "definition": "The energy of the adsorbed complex less that of the reactants apart. It's negative where the gas binds, before it reacts. Only places near the reacting sites were searched.", "eV": {"r²SCAN+rVV10": -1.92, "HSE06-D3(BJ)": -1.89, "rev-vdW-DF2": -1.75, "RPBE": -0.33, "ωB97M-V on a cluster": -1.86}, "agreement": "The slab's 3 methods with dispersion agree on the sign, and span 0.17 eV, or 9% of r²SCAN+rVV10's value. RPBE, without dispersion, has the same sign as r²SCAN+rVV10."}, {"quantity": "reaction energy", "definition": "The energy of the products apart less that of the reactants apart. It's negative where the step releases energy. The surface after was relaxed from this path's end, and may not be in its lowest form.", "eV": {"r²SCAN+rVV10": -0.74, "HSE06-D3(BJ)": -0.81, "rev-vdW-DF2": -0.66, "RPBE": -0.08, "ωB97M-V on a cluster": -0.81}, "agreement": "The slab's 3 methods with dispersion agree on the sign, and span 0.15 eV, or 20% of r²SCAN+rVV10's value. RPBE, without dispersion, has the same sign as r²SCAN+rVV10."}, {"quantity": "reaction energy to the lowest product found", "definition": "The same equation's energy, to the lowest product of a separate search over sites and conformers, which a learned potential proposed and DFT relaxed. No path to that product was calculated. This case's series take this value. Its route or site, before it relaxed: at an OH bonded to one Si, with that group's own hydrogen, with H₂O passing the proton on. In it O98 is bonded to Si113 and Si74; Si113 is bonded to O98, O125, O130 and O115.", "eV": {"r²SCAN+rVV10": -0.87, "HSE06-D3(BJ)": -0.98, "rev-vdW-DF2": -0.8, "RPBE": -0.21}, "agreement": "The slab's 3 methods with dispersion agree on the sign, and span 0.18 eV, or 21% of r²SCAN+rVV10's value. RPBE, without dispersion, has the same sign as r²SCAN+rVV10."}, {"quantity": "reaction energy before anything leaves", "definition": "The energy of the path's end less that of the reactants apart.", "eV": {"r²SCAN+rVV10": -1.85, "HSE06-D3(BJ)": -1.84, "rev-vdW-DF2": -1.67, "RPBE": -0.45, "ωB97M-V on a cluster": -1.85}, "agreement": "The slab's 3 methods with dispersion agree on the sign, and span 0.18 eV, or 10% of r²SCAN+rVV10's value. RPBE, without dispersion, has the same sign as r²SCAN+rVV10."}, {"quantity": "desorption energy of what leaves", "definition": "The energy of the products apart less that of the path's end. It includes the surface's relaxation afterwards, and no barrier to it was searched for.", "eV": {"r²SCAN+rVV10": 1.12, "HSE06-D3(BJ)": 1.03, "rev-vdW-DF2": 1.01, "RPBE": 0.37, "ωB97M-V on a cluster": 1.04}, "agreement": "The slab's 3 methods with dispersion agree on the sign, and span 0.11 eV, or 10% of r²SCAN+rVV10's value. RPBE, without dispersion, has the same sign as r²SCAN+rVV10.", "zero_point_term_to_add_eV": {"r²SCAN+rVV10": -0.17}}], "notes": ["Where two minima follow each other on the path, the saddle between them wasn't located. They can differ in conformation or in bonding.", "No rate is given, since the barrier or the vibrations that were calculated don't support one.", "HSE06-D3(BJ)'s exact exchange is on VASP's coarser grid (PRECFOCK = Fast). "], "states": {"about": "All of these are r²SCAN+rVV10's, unless a key names another method. An atom's number is its place in the cell, and a bonded neighbour is any atom within about 1.3 times the sum of the covalent radii, which at a saddle can be a mere contact. Energies count from the surface before the step, with any arriving gas far away. An imaginary wavenumber is from DFT's curvature along a direction that the optimiser's model gave, so its size is roughly a lower limit. Stiff vibrations are the harmonic ones above 1300 cm⁻¹, of the atoms around the reacting bonds alone. A slab's gap and edges are those of the whole thin slab at its k-points, surface states and underside included, so they aren't the material's own. Where a molecule has no bound empty level, its LUMO is a state of its box. The dipole is the whole cell's, and is positive where its positive end is on top. Bader's charges are from VASP's smooth valence density, in basins that critic2 found, and in tests lay up to 0.23 e from those of our DFT code (about 6% of Si's, and 10% of H's). ", "in_order": [{"state": "the surface before the step", "is": "a minimum", "lengths_Å": {"O105–H109": 0.96}, "stiff_vibrations_per_cm": [3773], "bonded_neighbours_Å": {"O105": "H109 0.96, Si81 1.63", "H109": "O105 0.96"}, "bader_charges_e": {"O105": -1.49, "H109": 0.69}, "gap_eV": {"r²SCAN+rVV10": 6.71, "HSE06-D3(BJ)": 7.75}, "band_edges_from_the_vacuum_eV": {"r²SCAN+rVV10": {"highest_filled": -8.31, "lowest_empty": -1.6}, "HSE06-D3(BJ)": {"highest_filled": -9.2, "lowest_empty": -1.44}}, "dipole_e_Å": -0.1}, {"state": "the first arriving gas", "is": "a molecule of SiC₄H₁₂O₄", "lengths_Å": {"Si113–O120": 1.62}, "stiff_vibrations_per_cm": [1473, 1491, 1493, 3001, 3068, 3103], "bonded_neighbours_Å": {"Si113": "O130 1.62, O120 1.62, O125 1.62, O115 1.62", "O120": "C119 1.42, Si113 1.62"}, "bader_charges_e": {"Si113": 3.21, "O120": -1.38}, "homo_lumo_gap_eV": {"r²SCAN+rVV10": 6.71, "HSE06-D3(BJ)": 7.32}}, {"state": "the second arriving gas", "is": "a molecule of H₂O", "lengths_Å": {"O134–H135": 0.96}, "stiff_vibrations_per_cm": [1629, 3778, 3882], "bonded_neighbours_Å": {"O134": "H135 0.96, H136 0.96", "H135": "O134 0.96"}, "bader_charges_e": {"O134": -1.25, "H135": 0.62}, "homo_lumo_gap_eV": {"r²SCAN+rVV10": 7.19, "HSE06-D3(BJ)": 7.95}}, {"state": "the adsorbed complex", "is": "a minimum off the path, the lowest that was found with the gas whole, which may lie at another site", "energy_eV": -1.92, "lengths_Å": {"H135–O120": 3.52, "O134–H135": 0.97, "Si113–O120": 1.63, "O115–H102": 1.65, "O134–H109": 1.67}, "bonded_neighbours_Å": {"H102": "O98 0.99", "H109": "O105 0.99", "Si113": "O125 1.62, O120 1.63, O130 1.63, O115 1.63", "O115": "C114 1.44, Si113 1.63", "O120": "C119 1.44, Si113 1.63", "O134": "H135 0.97, H136 0.98", "H135": "O134 0.97"}, "bader_charges_e": {"H102": 0.69, "H109": 0.7, "Si113": 3.21, "O115": -1.39, "O120": -1.39, "O134": -1.35, "H135": 0.67, "sum over the atoms from the gas": 0.08}, "gap_eV": {"r²SCAN+rVV10": 6.31, "HSE06-D3(BJ)": 7.31}, "dipole_e_Å": 0.62}, {"state": "the path's start", "is": "a minimum", "energy_eV": -1.55, "lengths_Å": {"H109–O134": 1.77, "H135–O120": 2.55, "Si113–O105": 3.01, "O134–H135": 0.96, "O105–H109": 0.98, "Si113–O120": 1.63}}, {"state": "the saddle", "is": "a saddle", "energy_eV": -0.76, "lengths_Å": {"H109–O134": 1.12, "H135–O120": 1.25, "Si113–O105": 1.86, "O134–H135": 1.15, "O105–H109": 1.32, "Si113–O120": 1.74}, "angles_deg": {"H135–O134–H109": 85, "O105–H109–O134": 155, "O134–H135–O120": 159, "Si113–O120–H135": 115, "H109–O105–Si113": 112, "O120–Si113–O105": 85}, "imaginary_wavenumber_per_cm": 756, "bonded_neighbours_Å": {"O105": "Si81 1.63, Si113 1.86", "H109": "O134 1.12", "Si113": "O115 1.65, O125 1.68, O130 1.69, O120 1.74, O105 1.86", "O120": "H135 1.25, C119 1.44, Si113 1.74", "O134": "H136 0.98, H109 1.12, H135 1.15", "H135": "O134 1.15, O120 1.25"}, "bader_charges_e": {"O105": -1.55, "H109": 0.66, "Si113": 3.23, "O120": -1.34, "O134": -1.33, "H135": 0.66}, "gap_eV": {"r²SCAN+rVV10": 5.32, "HSE06-D3(BJ)": 6.24}, "dipole_e_Å": 0.63}, {"state": "intermediate 1", "is": "a minimum", "energy_eV": -0.92, "lengths_Å": {"H109–O134": 0.98, "H135–O120": 1.02, "Si113–O105": 1.76, "O134–H135": 1.51, "O105–H109": 1.81, "Si113–O120": 1.83}}, {"state": "the path's end", "is": "a minimum", "energy_eV": -1.85, "lengths_Å": {"H109–O134": 0.97, "H135–O120": 0.97, "Si113–O105": 1.63, "O134–H135": 1.86, "O105–H109": 2.15, "Si113–O120": 4.28}, "bonded_neighbours_Å": {"O105": "Si81 1.63, Si113 1.63", "H109": "O134 0.97", "Si113": "O130 1.61, O125 1.63, O105 1.63, O115 1.63", "O120": "H135 0.97, C119 1.42", "O134": "H109 0.97, H136 0.98", "H135": "O120 0.97"}, "bader_charges_e": {"O105": -1.62, "H109": 0.68, "Si113": 3.21, "O120": -1.24, "O134": -1.33, "H135": 0.67}, "gap_eV": {"r²SCAN+rVV10": 5.0, "HSE06-D3(BJ)": 6.13}, "dipole_e_Å": 0.23}, {"state": "the surface after the step", "is": "a minimum", "lengths_Å": {"Si113–O105": 1.62}, "bonded_neighbours_Å": {"O105": "Si113 1.62, Si81 1.62", "Si113": "O105 1.62, O130 1.62, O125 1.63, O115 1.64"}, "bader_charges_e": {"O105": -1.62, "Si113": 3.21}, "gap_eV": {"r²SCAN+rVV10": 6.35, "HSE06-D3(BJ)": 7.34}, "band_edges_from_the_vacuum_eV": {"r²SCAN+rVV10": {"highest_filled": -7.28, "lowest_empty": -0.93}, "HSE06-D3(BJ)": {"highest_filled": -8.16, "lowest_empty": -0.82}}, "dipole_e_Å": 0.48}, {"state": "the first leaving gas", "is": "a molecule of CH₄O", "lengths_Å": {"H135–O120": 0.96}, "stiff_vibrations_per_cm": [1366, 1466, 1489, 1500, 2981, 3036, 3110, 3799], "bonded_neighbours_Å": {"O120": "H135 0.96, C119 1.42", "H135": "O120 0.96"}, "bader_charges_e": {"O120": -1.16, "H135": 0.59}, "homo_lumo_gap_eV": {"r²SCAN+rVV10": 6.37, "HSE06-D3(BJ)": 7.04}}, {"state": "the second leaving gas", "is": "a molecule of H₂O", "lengths_Å": {"H109–O134": 0.96}, "stiff_vibrations_per_cm": [1635, 3778, 3881], "bonded_neighbours_Å": {"H109": "O134 0.96", "O134": "H109 0.96, H136 0.96"}, "bader_charges_e": {"H109": 0.61, "O134": -1.22}, "homo_lumo_gap_eV": {"r²SCAN+rVV10": 7.2, "HSE06-D3(BJ)": 7.96}}]}, "structures": {"about": "Positions in Å of the reacting groups and the atoms that hold them, with the vacuum along +z. The slab is periodic in its plane, so two bonded atoms may be printed a cell apart. The minima and saddles are r²SCAN+rVV10's.", "the path's start": "Si81 5.12 12.31 12.78; O105 4.89 11.63 14.22; H109 5.55 11.01 14.56; Si113 3.34 12.18 16.74; C114 4.12 14.46 15.56; O115 3.12 13.46 15.74; H116 3.86 15.05 14.68; H117 4.16 15.13 16.43; H118 5.10 14.00 15.40; C119 5.65 12.45 18.11; O120 4.88 11.80 17.10; H121 6.47 11.79 18.39; H122 6.08 13.39 17.72; H123 5.04 12.67 18.99; C124 2.59 9.60 16.48; O125 2.61 10.94 15.99; H126 3.41 9.03 16.04; H127 1.65 9.14 16.17; H128 2.66 9.58 17.57; C129 1.31 12.95 18.29; O130 2.65 12.48 18.18; H131 1.17 13.88 17.73; H132 0.60 12.20 17.92; H133 1.11 13.14 19.35; O134 6.39 9.65 15.33; H135 6.30 9.84 16.27; H136 7.27 9.27 15.16", "the saddle": "Si81 5.12 12.33 12.86; O105 5.00 11.54 14.29; H109 5.72 10.45 14.51; Si113 4.42 12.32 15.88; C114 4.63 15.07 15.44; O115 4.52 13.72 15.01; H116 3.66 15.58 15.33; H117 4.96 15.13 16.47; H118 5.36 15.57 14.80; C119 6.22 11.57 17.95; O120 5.80 11.53 16.58; H121 7.13 10.98 18.03; H122 6.41 12.60 18.24; H123 5.45 11.16 18.60; C124 2.24 10.87 16.78; O125 3.08 11.33 15.72; H126 2.03 9.81 16.60; H127 1.30 11.43 16.79; H128 2.74 10.98 17.75; C129 2.90 13.77 17.60; O130 4.06 12.99 17.39; H131 2.31 13.90 16.68; H132 2.26 13.30 18.35; H133 3.18 14.76 17.96; O134 6.22 9.69 15.15; H135 6.16 10.49 15.98; H136 7.13 9.42 14.86", "the path's end": "Si81 5.14 12.30 12.80; O105 4.95 11.72 14.31; H109 6.34 10.29 15.12; Si113 4.06 12.09 15.62; C114 4.11 14.74 15.40; O115 3.32 13.54 15.47; H116 3.45 15.58 15.62; H117 4.92 14.71 16.12; H118 4.51 14.87 14.39; C119 6.95 9.64 18.87; O120 5.83 9.15 18.17; H121 7.83 8.99 18.77; H122 7.23 10.65 18.55; H123 6.68 9.69 19.93; C124 2.97 9.69 16.24; O125 2.82 11.06 15.82; H126 3.24 9.06 15.38; H127 2.01 9.37 16.64; H128 3.73 9.61 17.02; C129 4.72 12.25 18.20; O130 5.12 12.05 16.84; H131 3.79 12.83 18.27; H132 4.59 11.28 18.68; H133 5.52 12.80 18.71; O134 6.45 9.38 15.42; H135 6.05 9.19 17.22; H136 7.33 9.08 15.11"}, "notes_on_the_results": {"doubts": ["Si113–O120 parted between intermediate 1 and the path's end, where no saddle was located, so the saddles given are those of other parts of the step."]}, "run_times": ["search for the step's paths with the learned potential PET-MAD and D3(BJ) (136 atoms): 6,267 s on 16 vCPUs (AMD EPYC).", "first guesses at the step's saddles with the learned potential PET-MAD and D3(BJ) (136 atoms): 682 s on 16 vCPUs (AMD EPYC).", "searches for saddles and their ends with a learned potential, and not DFT, 3 runs (136 atoms): 53 to 280 s each on one shared H100.", "relaxations with a learned potential, and not DFT, 2 runs (127 to 136 atoms): 73 to 104 s each on one shared H100.", "checks of the proposed structures with the learned potential PET-MAD and D3(BJ), 2 runs (136 atoms): 64 to 310 s each on 8 vCPUs (AMD EPYC).", "search for the lowest product with the learned potential PET-MAD and D3(BJ) (136 atoms): 682 s on 16 vCPUs (AMD EPYC).", "single points of a molecule or a capped cluster in HSE06-D3(BJ), ωB97M-V, r²SCAN+rVV10, in a triple-zeta basis, in PySCF, 6 runs (3 to 21 atoms): 11 to 184 s each on 8 vCPUs (AMD EPYC, Intel Xeon).", "single points of a molecule or a capped cluster in HSE06-D3(BJ), ωB97M-V, r²SCAN+rVV10, in a triple-zeta basis, in PySCF, 3 runs (30 atoms): 236 to 1,005 s each on 16 vCPUs (AMD EPYC)."]}